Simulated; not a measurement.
{"formula": "Nb4SbS8", "space_group": "P6_3/mmc", "property": "Mössbauer parameters", "of": {"nucleus": "121Sb"}, "method": {"name": "r²SCAN", "program": "dft", "known_error": "In our tests its isomer shifts missed 16 measured ones by 0.5 mm/s on average, and its quadrupole couplings missed 83 measured ones of various elements, three of them Sb's, by 10% in the median."}, "notes": ["The parameters are for atoms at rest. Velocities are for the γ ray of 37.13 keV. The coupling is eQVzz, for the ground level's tabulated quadrupole moment Q of −543 mb (Stone, IAEA, INDC(NDS)-0833, 2021).", "The isomer shift is against InSb, from the density at the nucleus by a straight line that is fitted to the measured shifts of 16 sites. In our tests that line put InSb itself at +0.47 mm/s, and not at zero. How well it ranks similar crystals hasn't been tested.", "Spin–orbit coupling is left out, which can move the gradients at and beside Sb. In our tests it moved some heavy elements' by next to nothing, and Bi's in Bi₂Se₃ by over half."], "values": {"sites": {"Sb": {"isomer_shift_mm_per_s": -8.06, "quadrupole_coupling_mm_per_s": -2.68, "Vzz_1e21_V_per_m2": 6.1, "asymmetry": 0, "Vzz_axis": "along c"}}}, "structure": {"cell": {"a": 6.733, "c": 13.753}, "sites": [["Nb", "2b", 0, 0, 0.25], ["Nb", "6h", 0.494, 0.988, 0.25], ["Sb", "2a", 0, 0, 0], ["S", "4f", "1/3", "2/3", 0.1346], ["S", "12k", 0.1685, 0.337, 0.638]], "relaxed_in": "r²SCAN", "starting_structure": "a guess, made by putting other elements into another crystal's structure, and relaxing or resizing it with learned potentials"}, "ground_state": {"method": "r²SCAN", "program": "dft", "energy_above_hull_meV_per_atom": 0, "magnetic_order": "none"}, "notes_on_the_results": {"notes": ["By Löwdin's projections, Sb's valence shell holds 1.91 s and 2.25 p electrons, of which the p orbital along the axis of Vzz holds 0.72 electrons, and the two across it 0.77 each on average. These counts move charge from anions to cations, so they compare only between sites with like neighbours, and to about 0.03 electron. In our tests an imbalance of under 0.2 electron followed the gradient poorly. In a few test crystals an s electron was worth about −19 mm/s of shift, and a p electron +1."]}, "run_times": {"this_property": ["r²SCAN single point with electric field gradients (26 atoms, 256 k-points): 13 s on 16 vCPUs (AMD EPYC).", "r²SCAN single point with electric field gradients (26 atoms, 108 k-points): 21 s on 4 vCPUs (AMD EPYC).", "r²SCAN single point (26 atoms, 256 k-points): 19 s on 16 vCPUs (AMD EPYC).", "Together these used 9.9 vCPU-minutes."]}}